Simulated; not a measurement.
{"formula": "Ca3SiO4Cl2", "space_group": "P2_1/c", "property": "band gap under pressure", "method": {"name": "r²SCAN, from cells of slightly less and more volume with the shape and atoms relaxed, at 0 K", "program": "dft", "known_error": "In our tests of r²SCAN on nine mostly stiff crystals without moments, the gap's dE/d ln V was on average 1.0 eV from the measured one and its dE/dP 7 meV per GPa, though a soft crystal's error per GPa can be many times that."}, "notes": ["The remaining notes are on the crystal's structure and ground state.", "The gap in r²SCAN is typically 20 to 30% too narrow, by our tests."], "caution": "Some of these results are doubtful; see the notes after them.", "structure": {"cell": {"a": 9.806, "b": 6.716, "c": 10.853, "beta": 105.72}, "sites": [["Ca", "4e", 0.0732, 0.2179, 0.388], ["Ca", "4e", 0.3038, 0.7412, 0.4548], ["Ca", "4e", 0.4198, 0.0422, 0.7282], ["Si", "4e", 0.3805, 0.2498, 0.4699], ["O", "4e", 0.2664, 0.0833, 0.8939], ["O", "4e", 0.2793, 0.0695, 0.4957], ["O", "4e", 0.4842, 0.1975, 0.3799], ["O", "4e", 0.4849, 0.1878, 0.1086], ["Cl", "4e", 0.0087, 0.203, 0.6243], ["Cl", "4e", 0.2173, 0.6767, 0.6826]], "relaxed_in": "r²SCAN", "starting_structure": "a measured one from the Crystallography Open Database"}, "values": {"gap_slope_with_pressure_meV_per_GPa": null, "gap_slope_with_log_volume_eV": null, "least_direct_gap_slope_with_log_volume_eV": null, "hydrostatic_bulk_modulus_GPa": 42.6}, "ground_state": {"method": "r²SCAN", "program": "dft", "energy_above_hull_meV_per_atom": 0, "band_gap_eV": 5.12, "magnetic_order": "none"}, "notes_on_the_results": {"notes": ["With 2% less and more volume (steps of 0.02 in ln V), and the shape and atoms relaxed, the pressure changes by +0.88 and −0.83 GPa, which is a bulk modulus of 42.6 GPa. Each 1% of volume changes a by 0.34%, b by 0.50% and c by 0.17%, and the angles too.", "The r²SCAN gap changes by +81 meV when squeezed and by −73 meV when stretched. Those make no single slope. The squeezed side alone gives a dE/d ln V of −4.07 eV and the stretched side −3.66, and neither counts as a result.", "The least direct gap changes by +82 meV when squeezed and by −73 meV when stretched. Those make no single slope. The squeezed side alone gives a dE/d ln V of −4.12 eV and the stretched side −3.67, and neither counts as a result."]}, "run_times": {"this_property": ["r²SCAN relaxation in a fixed cell, 9 runs (40 atoms, 60 k-points): from 29 s (3 steps) to 62 s (4 steps) on 16 vCPUs, summing to 6.6 min.", "r²SCAN single point with band energies, 3 runs (40 atoms, 18 k-points, bands at 26 k-points): 16 to 32 s each on 16 vCPUs, summing to 70 s.", "Together these used 2.1 vCPU-hours."]}}